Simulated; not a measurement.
{"formula": "LaSnF7", "space_group": "P2_1", "property": "large polarons", "method": {"name": "r²SCAN, by Fröhlich's model and Feynman's solution of it, from the band masses, the Born charges and the vibrations at Γ", "program": "dft", "known_error": "In our tests on six simple semiconductors and halides, the electrons' coupling lay within 20% of the value that follows from measurements in five (listed by Devreese, arXiv:cond-mat/0004497) and was half of it in CuCl (whose measured phonon we took from memory), and holes, edges of d or f bands and compounds of Pb, Bi or Po weren't tested."}, "notes": ["Spin–orbit coupling is left out. Where an edge is made of the levels of Sn, other than s levels, it can change that carrier's mass severalfold, and the other values change with the mass.", "Masses are in electron masses, at the polar phonons' energy from each band edge, and α is the Fröhlich coupling. The model leaves out short-range forces, which can trap a carrier whatever its α.", "Here k is in the reciprocal vectors of the cell that is given.", "The remaining notes are on the crystal's structure and ground state.", "The gap of a halide in r²SCAN is typically 25 to 35% too narrow, by our tests."], "caution": "Some of these results are doubtful; see the notes after them.", "structure": {"cell": {"a": 6.29, "b": 5.808, "c": 8.459, "beta": 102.05}, "sites": [["La", "2a", 0.1621, 0, 0.1884], ["Sn", "2a", 0.3073, 0.0106, 0.7228], ["F", "2a", 0.0609, 0.7977, 0.7123], ["F", "2a", 0.0643, 0.6709, 0.0305], ["F", "2a", 0.1113, 0.2795, 0.7077], ["F", "2a", 0.2613, 0.001, 0.4861], ["F", "2a", 0.3588, 0.021, 0.9607], ["F", "2a", 0.4524, 0.729, 0.2739], ["F", "2a", 0.4781, 0.258, 0.2609]], "relaxed_in": "r²SCAN", "starting_structure": "a guess, made by putting other elements into another crystal's structure, and relaxing or resizing it with learned potentials"}, "values": {"electron_frohlich_coupling": 5.37, "electron_polaron_binding_meV": 260, "electron_polaron_mass_m_e": 4.5, "hole_frohlich_coupling": 29.2, "hole_polaron_binding_meV": null, "hole_polaron_mass_m_e": null, "mean_longitudinal_polar_phonon_meV": 45}, "ground_state": {"method": "r²SCAN", "program": "dft", "energy_above_hull_meV_per_atom": 6, "magnetic_order": "none"}, "notes_on_the_results": {"notes": ["ε∞ is 2.16 and ε₀ is 6.52, and 1/ε∞ − 1/ε₀, as a mean over directions, is 0.310. The longitudinal polar modes that screen most lie between 25 and 78 meV. One mean stands for them only roughly.", "Electrons, at Γ: the conductivity mass is 0.92, and α uses ⟨√m⟩² = 0.92. Summed over the polar modes, α is 5.37, and with a mean phonon of 45 meV the length √(ħ/2mω) is 9.6 Å. The polaron is bound by 260 meV, and its mass is 4.5.", "Holes, at the zone-boundary point k = (0.5, 0, 0): the conductivity mass is 13, and α uses ⟨√m⟩² = 28. Summed over the polar modes, α is 29.15, and with a mean phonon of 45 meV the length √(ħ/2mω) is 1.8 Å. The polaron is bound by 4170 meV, and its mass is 900000. With the band's anisotropy, the coupling is taken to add to the polaron's mass as α = 43.34 would in a round band. By direction and band, the masses run from about 5.7 to 340 or more, so one mass stands for them only roughly. The polaron's binding and mass count as no value, since so strongly coupled a carrier may well trap itself and hop, which a large polaron's model doesn't describe.", "The remaining notes are on the crystal's structure and ground state.", "The crystal lies 6 meV per atom above another structure of this formula, one from the Materials Project in space group P2_1/c."]}, "run_times": {"this_property": ["r²SCAN DFPT Γ-point phonons, permittivity and Born charges with their ground state (18 atoms, 36 k-points, further k-points of its own for the field's response): 45 s on 16 vCPUs (AMD EPYC).", "r²SCAN single point with band energies, 2 runs (18 atoms, 36 k-points, bands at 105 k-points): 18 to 24 s each on 16 vCPUs.", "r²SCAN single point with band energies (18 atoms, 36 k-points, bands at 10 k-points): 10 s on 4 vCPUs (AMD EPYC).", "Together these used 24 vCPU-minutes."]}}